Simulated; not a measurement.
{"formula": "TlCeSe2", "space_group": "R-3m", "property": "orbital make-up of the electronic states", "method": {"name": "r²SCAN+rVV10, with Löwdin's projections of the states", "program": "our DFT code", "known_error": "In our tests on 61 crystals, our DFT code and VASP agreed within 0.05 eV on a centre and 1 point on a share nine times in ten, but another choice of orbitals often changes a share by 10 to 60% of itself, and typically moves a centre by 0.1 eV, or by 0.3 for an early metal's d and 0.7 for a metal's p."}, "notes": ["Our DFT code projects the states on free atoms' orbitals, made orthogonal by Löwdin's method, and our own script averages over energy, so counts and shares are approximate.", "A shell's centre is the mean energy of the middle 80% of its filled states, over all its element's atoms, and its marks are the means around their 10% and 90% points. Its count includes its share of the bonds, so a formally empty shell has one too.", "Energies are from the valence-band top, and states are counted down to −12 eV, or −17 for Tl 6s, Tl 6p, Ce 5d and Se 4p. A shell may have gaps between its marks, so its centre is a mean and needn't be a level. Weight in a distant band can pull a mark far out, and the centre too.", "The shares of the highest filled and the lowest empty state are means over any states that are degenerate with them. Those within 0.3 eV can differ, since a flatter band nearby can outweigh that state.", "The rest of the states lies in shells that aren't named, such as most elements' outer s, or in no orbital, as between the atoms. Most metals' empty p shells aren't projected on, so their neighbours' counts and shares take in part of that weight.", "The d shell of Ce is wide enough to take in part of the neighbours' states, so its weight in the filled states can be too high.", "These states are calculated without spin–orbit coupling, which would split Ce 4f, Se 4p and Tl 6p.", "The remaining notes are on the crystal's structure and ground state.", "r²SCAN leaves the 4f electron of trivalent Ce at the Fermi level, which can make an insulator a metal. A partly filled 4f shell has several states in r²SCAN, and a calculation can end in one that is up to 0.1 eV per atom above the lowest.", "r²SCAN+rVV10 can choose the wrong magnetic order, or give one to a crystal that really has none."], "caution": "The crystal's structure or ground state is in some doubt; see the notes after the results.", "structure": {"cell": {"a": 4.336, "c": 22.85}, "sites": [["Tl", "3a", 0, 0, 0], ["Ce", "3b", 0, 0, 0.5], ["Se", "6c", 0, 0, 0.2376]], "relaxed_in": "r²SCAN+rVV10", "starting_structure": "a calculated one from the Open Quantum Materials Database"}, "values": {"filled_shells": {"Tl 6s": {"electrons_per_atom": 1.9, "centre_eV": -5.14, "lower_mark_eV": -6.3, "upper_mark_eV": -1.7}, "Tl 6p": {"electrons_per_atom": 0.9, "centre_eV": null, "lower_mark_eV": null, "upper_mark_eV": -2.4}, "Ce 5d": {"electrons_per_atom": 1.7, "centre_eV": null, "lower_mark_eV": null, "upper_mark_eV": -1.9}, "Ce 4f": {"electrons_per_atom": 1.2, "centre_eV": -0.23, "lower_mark_eV": -2.0, "upper_mark_eV": 0.0}, "Se 4p": {"electrons_per_atom": 4.6, "centre_eV": -2.73, "lower_mark_eV": -4.2, "upper_mark_eV": -1.8}}, "shares_within_0.3_eV_of_the_valence_band_top_percent": {"Ce 4f": 99}, "shares_within_0.3_eV_of_the_conduction_band_bottom_percent": {"Ce 4f": 89, "Ce 5d": 5, "Tl 6p": 2, "Se 4p": 2, "the rest": 1}, "shares_of_the_highest_filled_state_percent": {"Ce 4f": 99}, "shares_of_the_lowest_empty_state_percent": {"Ce 4f": 89, "Ce 5d": 7, "Tl 6p": 3, "the rest": 1}}, "ground_state": {"method": "r²SCAN+rVV10", "program": "our DFT code", "energy_above_hull_meV_per_atom": 0, "magnetic_order": "antiferromagnetic", "kind_of_order_is_decided_in_this_method": false}, "notes_on_the_results": {"notes": ["Part of Tl 6p lies far down, among the s bands, which pull its lower mark down to −12.8 eV, and can pull its centre too, which comes out at −4.52 eV, so neither is given as a value.", "Part of Ce 5d lies far down, among the s bands, which pull its lower mark down to −11.6 eV, and can pull its centre too, which comes out at −3.72 eV, so neither is given as a value.", "The remaining notes are on the crystal's structure and ground state.", "The magnetic order is undecided, since the lowest states are too close to rank with confidence.", "Beside the open 4f shell of trivalent Ce, the gap in r²SCAN+rVV10 usually opens at the 4f levels, and one of this size was typically a third of HSE06's in our tests."]}, "run_times": {"this_property": ["Our DFT code, r²SCAN+rVV10 single point with density of states (8 atoms, 196 k-points, 1,352-point k-mesh for the density of states, spin-polarised): 1.8 min on 16 vCPUs (Intel Xeon)."]}}